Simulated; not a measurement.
{"formula": "Ag2SnF6", "space_group": "P2_1/c", "property": "spin–orbit splittings at the band edges", "method": {"name": "r²SCAN with spin–orbit coupling", "program": "dft", "known_error": "In our tests on 11 semiconductors with no atom heavier than tellurium, r²SCAN's split-off energies were typically 5% under the measured ones (in Carrier and Wei, arXiv:cond-mat/0403409), while its gaps are usually too narrow, and its spin splittings have had only one test against measurement (Sakano et al., arXiv:1205.3005)."}, "notes": ["The bands, and so the gap, were made self-consistent with spin–orbit coupling, with no atom moved.", "The crystal has an inversion, which with time reversal keeps every level twofold, so no band's spins are split.", "Coordinates of k are in the reciprocal axes of the conventional cell.", "The remaining notes are on the crystal's structure and ground state.", "r²SCAN puts Cu's and Ag's filled d levels too high, so such a compound's gap is typically 1 to 2 eV too narrow, and can close."], "caution": "The crystal's structure or ground state is in some doubt; see the notes after the results.", "structure": {"cell": {"a": 5.935, "b": 5.987, "c": 9.616, "beta": 119.24}, "sites": [["Ag", "4e", 0.3228, 0.0716, 0.7737], ["Sn", "2a", 0, 0, 0], ["F", "4e", 0.0395, 0.0977, 0.2067], ["F", "4e", 0.2439, 0.7502, 0.1053], ["F", "4e", 0.3043, 0.1836, 0.0414]], "relaxed_in": "r²SCAN", "starting_structure": "a calculated one from the Open Quantum Materials Database"}, "values": {"r²SCAN_gap_without_the_coupling_eV": 2.04, "r²SCAN_gap_with_the_coupling_eV": 1.95, "valence_top_at": "zone-boundary point k = (0.5, 0, 0)", "conduction_bottom_at": "Γ", "valence_spin_splitting_meV": 0, "valence_spin_splitting_coefficient_α_eV_Å": 0, "conduction_spin_splitting_meV": 0, "conduction_spin_splitting_coefficient_α_eV_Å": 0}, "ground_state": {"method": "r²SCAN", "program": "dft", "energy_above_hull_meV_per_atom": 23, "magnetic_order": "none"}, "notes_on_the_results": {"notes": ["Without the coupling, neither edge is a threefold level that lies clear of the other bands, so no split-off energy is given.", "The remaining notes are on the crystal's structure and ground state.", "The crystal's relaxation moved far from the starting structure.", "The crystal lies 23 meV per atom above another structure of this formula, one from our own calculations in space group C2/m."]}, "run_times": {"this_property": ["r²SCAN+SOC single point with band energies (18 atoms, 36 k-points, with a search for the band edges over many further k-points): 18 s on 16 vCPUs (AMD EPYC)."]}}